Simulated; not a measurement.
{"formula": "MnCoP6", "space_group": "C2/m", "property": "relaxed structure and formation energy", "method": {"name": "r²SCAN", "program": "dft", "known_error": "On magnetic metals in our tests, it missed measured formation enthalpies by 0.08 eV per atom and volumes by 2% on average. Its competing phases and elements may have used any of our builds. Put on one zero, their energies agreed within 0.13 meV per atom in nine of ten, but about one magnetic run in fifty ended in another state."}, "notes": ["A learned potential took the relaxation's first steps, and DFT finished it. No distortion of lower symmetry was looked for, except any that an order of spins or orbitals brings, so the crystal may be unstable against one.", "The hull is built from a list of measured and predicted phases of these elements, in the same method. Most of those were relaxed by a learned potential and then loosely by DFT, which in a few left the potential's cell as it was.", "In our tests the cohesive energies of 22 transition metals missed by 0.4 eV per atom on average, and a compound carries its elements' errors in proportion.", "The states at the Fermi level are averaged over about 0.1 eV.", "A label such as P1 counts that element's sites, in the structure's order.", "Our list of phases has no other structure of this formula, so none was compared.", "r²SCAN puts the magnetic metals Cr, Fe and Co too low in energy beside many of their compounds, so one that has been made can seem unstable, most of all where that element is among its competing phases. In our tests, the formation energies of CoSb, Co₂P, Zr₂Co, HfCo₂, FeGe, FeSi and Cr₃Si lay about 0.1 to 0.2 eV per atom above measured ones, but those of Pt's alloys with Cr or Fe (CrPt₃, FePt, FePt₃ and Fe₃Pt) lay about as far below.", "r²SCAN can give a metal moments that are too large, or that the real one lacks, and can choose the wrong order."], "structure": {"cell": {"a": 10.991, "b": 7.777, "c": 7.865, "beta": 134.49}, "sites": [["Mn", "4e", 0.25, 0.25, 0], ["Co", "4f", 0.25, 0.25, 0.5], ["P", "4i", 0.1429, 0, 0.7824], ["P", "4i", 0.1529, 0, 0.5081], ["P", "8j", 0.0067, 0.357, 0.3592], ["P", "8j", 0.1427, 0.1499, 0.1493]], "relaxed_in": "r²SCAN", "before_relaxation": {"source": "a calculated one from the Alexandria database", "space_group": "C2/m", "cell": {"a": 11.017, "b": 7.774, "c": 7.857, "beta": 134.49}, "sites": [["Mn", "4e", 0.25, 0.25, 0], ["Co", "4f", 0.25, 0.25, 0.5], ["P", "4i", 0.1418, 0, 0.7832], ["P", "4i", 0.1527, 0, 0.5072], ["P", "8j", 0.0048, 0.3555, 0.3573], ["P", "8j", 0.1441, 0.1493, 0.149]]}}, "values": {"formation_energy_eV_per_atom": -0.384, "energy_above_hull_meV_per_atom": 63, "cohesive_energy_eV_per_atom": 3.92, "band_gap_eV": 0.0, "states_at_fermi_level_per_eV_per_atom": 0.3, "unenhanced_sommerfeld_coefficient_mJ_per_K2_per_mol_of_atoms": 0.72, "density_g_per_cm3": 4.15, "volume_Å3_per_atom": 14.99, "magnetic_order": "ferromagnetic", "kind_of_order_is_decided_in_this_method": true, "net_moment_μB_per_formula_unit": 1.95, "dimensions_of_bonding": 3, "is_polar": false, "nearest_neighbours_Å": {"Co–P": 2.22, "P–P": 2.22, "Mn–P": 2.3}, "neighbours": {"Mn": "6 P (2 at 2.30, 2 at 2.31 and 2 at 2.34 Å) [MnP₆ octahedron, angles 81 to 99°]", "Co": "6 P (2 at 2.22, 2 at 2.24 and 2 at 2.25 Å) [CoP₆ octahedron, angles 83 to 97°]", "P1": "2 P at 2.24 and 2.32 Å and 2 Mn at 2.30 Å", "P2": "2 P at 2.24 and 2.32 Å and 2 Co at 2.24 Å", "P3": "1 Co at 2.22 Å, 2 P at 2.22 and 2.32 Å and 1 Mn at 2.34 Å", "P4": "2 P at 2.24 and 2.33 Å, 1 Co at 2.25 Å and 1 Mn at 2.31 Å"}, "shortest_distances_of_other_pairs_Å": {"Mn–Mn": 3.89, "Co–Co": 3.89, "Mn–Co": 3.92}, "lowest_mixture_of_other_formulas": [{"formula": "CoP3", "space_group": "Im-3", "share_of_atoms": 0.5, "formation_energy_eV_per_atom": -0.511, "structure_is_from": "the Materials Project"}, {"formula": "MnP4", "space_group": "P-1", "share_of_atoms": 0.417, "formation_energy_eV_per_atom": -0.347, "structure_is_from": "the Materials Project"}, {"formula": "MnP", "space_group": "Pnma", "share_of_atoms": 0.083, "formation_energy_eV_per_atom": -0.558, "structure_is_from": "the Materials Project"}], "energy_above_that_mixture_meV_per_atom": 63}, "notes_on_the_results": {"notes": ["Through its 6 P, Mn shares corners with 2 Mn (Mn–P–Mn 116°) and 4 Co. Through its 6 P, Co shares corners with 4 Mn and 2 Co (Co–P–Co 120°).", "The formation energy is relative to antiferromagnetic δ-Mn (lower in r²SCAN than its usual form), ferromagnetic fcc Co (lower in r²SCAN than its usual form) and black P (measured enthalpies usually start from red P or else from white P, which lies higher)."]}, "run_times": {"relaxation_and_ground_state": ["The learned potential PET-OMat, first guess at the structure, which DFT may not use (16 atoms): 9 s on 4 vCPUs (AMD EPYC).", "r²SCAN single point (16 atoms, 36 k-points, spin-polarised): 19 s on 4 vCPUs (Intel Xeon).", "r²SCAN single point, 21 runs: from 9 s (16 atoms, 192 k-points, light settings) to 3.3 min (64 atoms, 120 k-points, spin-polarised) on 16 vCPUs, summing to 14 min.", "r²SCAN relaxation, 3 runs (spin-polarised): from 29 s (16 atoms, 180 k-points, 6 steps) to 79 s (64 atoms, 48 k-points, 4 steps) on 16 vCPUs (AMD EPYC), summing to 2.7 min.", "r²SCAN single point, 2 runs (16 atoms, spin-polarised, light settings): 20 s (180 k-points) and 24 s (192 k-points) on 16 vCPUs (AMD EPYC).", "r²SCAN single point with band energies (16 atoms, 480 k-points, bands at 242 k-points, spin-polarised): 48 s on 16 vCPUs (AMD EPYC).", "Together these used 4.8 vCPU-hours."]}}